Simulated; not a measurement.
{"formula": "LuCoC2", "space_group": "Amm2", "property": "sound speeds, the Debye temperature, and rough estimates of the thermal conductivity", "method": {"name": "Christoffel's equation for sound, starting from the crystal as relaxed in LAK", "program": "VASP 6.6.1", "in_general": "The elastic constants, from strained cells in the ground state's own method, give the speeds and the Debye temperature. Cahill's model gives the conductivity of a glass, and Slack's formula a rough one for the crystal, with no scattering calculated and the anharmonicity guessed from Poisson's ratio. In our test on 51 measured crystals, with r²SCAN's elastic constants, Slack's was typically off by a factor of 2.6, either way. The ground state's own program gives the stresses. Our own scripts fit the elastic constants to them, and apply the published formulas."}, "values": {"longitudinal_sound_speed_of_a_polycrystal_in_km/s": null, "shear_sound_speed_of_a_polycrystal_in_km/s": null, "Debye_mean_of_the_sound_speeds_in_km/s": null, "highest_sound_speed_in_any_direction_in_km/s": null, "lowest_sound_speed_in_any_direction_in_km/s": null, "acoustic_impedance_of_a_polycrystal_in_MRayl": null, "Debye_temperature_from_the_elastic_constants_in_K": null, "least_lattice_thermal_conductivity_at_300_K_by_Cahill's_model_in_W/(m_K)": null, "lattice_thermal_conductivity_at_300_K_by_Slack's_formula_in_W/(m_K)": null}, "structure": {"cell": {"a": 3.4, "b": 4.498, "c": 6.087}, "sites": [["Lu", "2a", 0, 0, 0], ["Co", "2b", 0.5, 0, 0.3831], ["C", "4e", 0.5, 0.1522, 0.6923]], "relaxed_in": "LAK", "starting_structure": "a calculated one from the Materials Project"}, "notes_on_the_results": {"notes": ["Sound, from the elastic constants by VASP's LAK: not settled, since a strained cell's calculation failed."]}, "run_times": {"this_calculation": ["The learned potential PET-OMat, finite-difference Hessian to precondition DFT's relaxation, 6 runs: from 9 s to 10 s (both of those: 8 atoms) on 4 vCPUs (AMD EPYC), summing to 57 s.", "VASP, LAK relaxation (16 atoms, 100 k-points, spin-polarised, 8 steps): 75 min on 16 vCPUs (Intel Xeon).", "VASP, LAK single point (16 atoms, 576 k-points, spin-polarised): 27 min on 32 vCPUs (AMD EPYC).", "VASP, LAK relaxation in a fixed cell for the elastic constants, 2 runs (8 atoms, 2,907 k-points, spin-polarised): 2.4 h (5 steps) and 2.5 h (4 steps) on 32 vCPUs (AMD EPYC).", "VASP, LAK relaxation in a fixed cell for the elastic constants, unfinished (8 atoms, 2,907 k-points, spin-polarised): 5.0 h on 32 vCPUs (AMD EPYC).", "Together these used 352 vCPU-hours."]}}